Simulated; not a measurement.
{"material": "amorphous SiO₂/largely crystalline HfO₂ with an oxide layer of 75% Ba and 25% Sc", "family": "dipole layers between amorphous silica and largely crystalline hafnia", "design": {"dopant": "Ba", "codopant": "Sc", "share": 25}, "added_cations_1e14_per_cm2": {"Ba": 5.44, "Sc": 1.81}, "method": "Learned potentials made this structure. NEP89 quenched the two films, and PET-MAD relaxed them, and then, with every mass set to 25 u, melted the middle of the stack at 5000 K, held it at 3200 K for 4.5 ps, cooled it to 1400 K in 9 ps and then to 100 K, and relaxed it. r²SCAN in our DFT code at 500 eV (PAW, Γ point, dipole correction) then relaxed it for up to 12 steps, towards 0.12 eV/Å. Atoms tagged 0 stayed where the potentials put them, and those tagged 2 moved as one body. The undoped stacks' and crystalline oxides' values were calculated beforehand in our DFT code, with the same PAW files. A threshold shift is the vacuum step of a blank, which is the same stack with a layer of HfO₂, less this stack's.", "check_against_measurements": {"summary": "This method missed its check against measured shifts twice. At first, against the stack with no layer, only three of La, Al, Y, Mg and Sc had the right sign, where four were asked. The blank was brought in after that, and Ti, Ta, Sr and three lanthanides were tried, the last with Y standing in for them in the melt. Differences between layers were then 0.32 V off (root mean square), where 0.25 was allowed and predicting no change gives 0.44. Against the blank, ten of the 11 shifts were too negative, and two of the three measured as positive weren't reproduced. The most negative shift was about twice the largest reported for it, and for the four new elements with negative measured shifts, differences were no better than predicting none. So the check supports a large change's direction, and not its size. Most measured doses are unknown, and two values are inferred from abstracts. The other elements, and the gap, thickness and energy, are unchecked.", "properties": {"threshold shift": {"bar": "missed, with differences between layers 0.32 V off, where 0.25 was allowed and predicting no change gives 0.44, and two of three measured positive shifts not reproduced", "least_change_taken_as_resolved": "0.75 V"}}}, "limits": "There is no silicon channel, gate metal or fixed charge, and the layer was put at the interface by hand. The potentials have no explicit long-range electrostatics. PET-MAD's energies favour large dipoles more than r²SCAN's do, so it probably exaggerates differences between layers. The slab's free faces can set its gap. The melt's height is fixed by an assumed volume for each oxide, which the added thickness mostly repeats.", "zero_of_the_shifts": "The blank only adds HfO₂ to HfO₂, which should shift nothing, yet its vacuum step lies 0.26 ± 0.05 V from that of the stack with no layer, for an unknown cause. So the zero of these shifts is unsure by about that much, and those from the blank were mostly more negative than the measured ones.", "cells": 126, "threshold_shift_V": {"mean": -1.13, "standard_error": 0.088}, "added_thickness_angstrom": {"mean": 2.877, "standard_error": 0.025}, "slab_gap_r2SCAN_plus_HSE06_opening_eV": {"mean": 4.739, "standard_error": 0.048}, "energy_per_cation_from_crystalline_oxide_eV": {"mean": -1.113, "standard_error": 0.03}, "single_cells_shifts_V": [-1.34, -3.23, -0.86, -1.29, -2.84, 0.62, -0.11, -1.83, -1.19, -0.94, -1.36, -0.91, -1.25, -0.41, 0.3, -0.58, -1.77, -2.98, -1.47, -0.2, -1.46, -2.09, -0.98, -1.83, -1.87, -1.01, -4.15, -2.95, -1.37, -1.03, -1.09, -0.57, -1.63, -0.72, 0.81, -1.95, -0.65, -1.7, -0.96, -0.04, -1.49, -0.32, -1.66, -1.28, -2.09, -0.59, -1.0, 1.04, -0.05, 0.04, -0.46, 0.36, 0.19, -0.74, 0.38, -0.33, -3.59, -2.46, -0.42, -2.3, -0.73, -1.4, -0.61, -0.6, -0.77, -1.33, -1.84, -0.38, -1.98, -0.74, -1.6, -1.35, 0.06, -2.59, -1.74, -1.16, -2.65, -1.02, -1.15, -2.0, 0.48, -0.31, -1.02, -1.1, -1.1, -1.97, -1.2, -2.71, -1.78, -0.34, -1.19, -0.21, -0.61, -0.86, -1.68, -2.6, -0.96, -1.07, -0.91, -1.74, -1.15, -0.21, -1.03, 0.49, -0.9, -1.67, 1.25, -0.93, -2.38, 0.68, -0.43, -1.26, -4.1, -1.17, -0.93, -1.8, -1.01, -2.1, -2.23, -1.8, 0.08, -1.48, -0.98, -1.11, 0.04, -0.1], "report": "Means over 126 cells, each ± its standard error. Learned potentials melted, quenched and relaxed them, and r²SCAN relaxed their middles further.\nLeft out: 1 because an atom of the melt reached an outer face; 1 because the gap was under 0.2 eV.\nThreshold shift from the blank: −1.13 ± 0.09 V. Single cells scatter by 0.98 V, with quartiles of −1.73, −1.08 and −0.58 V.\nThat is a dipole of −0.41 ± 0.03 D for each added cation, counted positive where the hafnia's side is positive.\nFrom the stack with no layer, the shift would be −0.87 ± 0.09 V. The check against measurements didn't settle which zero is better.\nFormal ionic charges on the same atoms, with no electronic screening, would give −1.14 ± 0.35 V from the blank.\nIn 4 of the cells, HSE06 at fixed atoms moves the shift by −0.02 ± 0.01 V. That isn't included.\nNo measured shift was compared for Ba.\nMeasured with Sc alone, in other stacks: −0.05 V for a whole film of its oxide, with fixed charge taken out (Adachi et al., ECS Transactions 11(4), 157, 2007).\nBa: effective coordination number 5.5, with Ba–O bonds of 2.70 Å. Of its oxygens, 56% also bind Si and 51% Hf. Its depths have a standard deviation of 2.0 Å.\nSc: effective coordination number 4.8, with Sc–O bonds of 2.06 Å. Of its oxygens, 38% also bind Si and 62% Hf. Its depths have a standard deviation of 2.0 Å.\nAgainst the stack with no layer, Si–O–Si bridges change by −1.4 ± 0.2 a cell, and oxygens on just one Si by +2.9 ± 0.4. Against the blank, whose HfO₂ itself opens about two bridges, they change by +0.7 ± 0.2 and −1.3 ± 0.4.\nThickness added to the stack with no layer: +2.88 ± 0.03 Å. The melt was held 2.91 Å taller, by an assumed 40.0 Å³ for each added cation with its oxygen, so this thickness mostly repeats an input.\nGap of the whole slab: 4.74 ± 0.05 eV, against 5.09 in the blank. It is r²SCAN's mean of 3.75 eV, plus the 0.98 eV that HSE06 adds in 4 of the cells.\nIn r²SCAN the highest filled state lies 94% on O, with 34% in the two unmelted outer layers. In r²SCAN the lowest empty state lies 54% on O, 24% on Hf, 11% on Si, 8% on Ba, with 50% in the two unmelted outer layers. A state's shares are as our DFT code divides it among the atoms, and another division would give other shares.\nEnergy to take in a cation from BaO (space group 225, relaxed in r²SCAN in VASP) and Sc₂O₃ (space group 206, relaxed in r²SCAN in VASP): −1.11 ± 0.03 eV. It includes what the fast quench leaves in the glass.\nr²SCAN's root mean square force on the melted atoms was 0.26 eV/Å before it relaxed them. The largest force left in a cell has a median of 0.10 eV/Å, and is at most 1.64.", "run_times": ["melt and quench of 2 cells with the learned potential PET-MAD, 64 runs (161 atoms): 2,143 to 4,355 s each on 4 vCPUs (AMD EPYC, Intel Xeon).", "r²SCAN relaxation in our DFT code, 127 runs (161 atoms): 105 to 1,159 s each on 16 vCPUs (AMD EPYC, Intel Xeon).", "HSE06 single point in our DFT code, 4 runs (161 atoms): 403 to 1,160 s each on 16 vCPUs (AMD EPYC, Intel Xeon)."]}